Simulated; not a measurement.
{"formula": "HgCrF6", "space_group": "P-1", "property": "refractive index and optical absorption", "method": {"name": "r²SCAN+U by independent particles, moved to HSE06's gap, without excitons, local fields, phonons or spin–orbit coupling", "program": "dft", "known_error": "We have no test on magnets, and in our tests on 54 other crystals with direct gaps over 1.2 eV, it missed the refractive index measured below the gap by 3% on average."}, "notes": ["Those differ slightly, which adds to the error of any difference between the runs, and can by itself fail a check.", "The onsets share the error of HSE06's gap. In our tests on 44 magnetic insulators of 3d metals, HSE06 missed the measured gap, mostly an edge of absorption, by 0.7 eV on average, and was usually too wide.", "The remaining notes are on the crystal's structure and ground state.", "In our tests on five chlorides and bromides, the gap in r²SCAN with a U was up to 1.5 eV too narrow. We have tested no fluoride, whose gap may be several eV too narrow.", "r²SCAN+U can choose the wrong magnetic order, or give one to a crystal that really has none.", "With a U, an order of the d orbitals can distort a crystal far more than it really does."], "caution": "Some of these results are doubtful; see the notes after them.", "structure": {"cell": {"a": 5.074, "b": 5.075, "c": 5.599, "alpha": 92.51, "beta": 115.59, "gamma": 118.21}, "sites": [["Hg", "1a", 0, 0, 0], ["Cr", "1g", 0, 0.5, 0.5], ["F", "2i", 0.1583, 0.2928, 0.7132], ["F", "2i", 0.1578, 0.434, 0.2692], ["F", "2i", 0.4157, 0.8649, 0.7191]], "relaxed_in": "r²SCAN+U (U = 1 eV on Cr)", "starting_structure": "a measured one from the Crystallography Open Database"}, "values": {"refractive_index_at_long_wavelengths": 1.72, "electronic_permittivity": 2.95, "refractive_index_at_589_nm": 1.76, "refractive_index_at_589_nm_by_polarisation": {"at 32° from c": 1.67, "at 27° from b": 1.79, "at 68° from a": 1.83}, "birefringence_at_long_wavelengths": 0.128, "birefringence_at_589_nm": 0.159, "abbe_number": 18, "onset_of_direct_absorption_at_1_per_μm_eV": 3.02, "onset_above_band_gap_eV": 0.1, "onset_of_direct_absorption_at_10_per_μm_eV": 3.28, "direct_absorption_at_589_nm_per_μm": 0, "efficiency_of_an_ideal_solar_cell_0.5_μm_thick_by_direct_absorption_percent": 3.2}, "ground_state": {"method": "r²SCAN+U", "program": "dft", "energy_above_hull_meV_per_atom": 0, "magnetic_order": "ferromagnetic"}, "notes_on_the_results": {"notes": ["Every transition is moved up by 1.85 eV, which makes the least direct gap 3.00 eV, as in HSE06. The band gap in HSE06 is 2.92 eV, and without phonons nothing is absorbed between the two.", "The transition across r²SCAN+U's least direct gap, at Γ, is forbidden or nearly so: its Kane energy 2|p|²/m is under 0.01 eV. No transition at that point up to 3.0 eV higher has a mean Kane energy of 1 eV.", "Some polarisation reaches 1 per μm at 3.00 eV, and at 3.09 eV all of them do, a spread of 0.09 eV. The first polarisation lies at 55° from a and the last at 34° from a, 85° apart.", "Up to 10 eV, the mean ε₂, smoothed by 0.1 eV, has 6 peaks, of which the lowest in energy and the most prominent are 0.72 at 3.3 eV, 0.69 at 4.5 eV, 1.7 at 5.4 eV and 3.5 at 7.9 eV.", "The mean indices, the absorption, its onsets and the efficiency are from n and k averaged over the three principal polarisations, whose permittivities are the eigenvalues of the complex tensor. The electronic permittivity is the mean of those eigenvalues in the static limit, and so needn't be the mean index squared.", "Sunlight (AM1.5G) offers 2.3 mA/cm² above the band gap of 2.92 eV, of which a film 500 nm thick on a mirror, with no reflection at its front, absorbs 1.3 by direct transitions. With only the radiative loss of a perfect absorber with that gap, a film's efficiency would be 3.2%. That is as uncertain as the absorption near the edge.", "The shift exceeds the gap that it corrects, so the strength of the absorption near the edge is uncertain. Where that absorption is strong, the index is uncertain too, even at long wavelengths. In a magnet one shift for all transitions is crude, and those within an ion's own shell, which colour many such crystals, are missing. If p, d or f levels of Hg form a band edge, spin–orbit coupling mixes them, which can brighten a weak or forbidden transition, though not one that parity forbids, and can shrink the spread between polarisations.", "The remaining notes are on the crystal's structure and ground state.", "The crystal's relaxation began in space group R-3 with 8 atoms in the primitive cell, and didn't keep that symmetry."]}, "run_times": {"this_property": ["HSE06 single point (8 atoms, 4×4×4 k-mesh, spin-polarised): 48 s on 16 vCPUs (Intel Xeon).", "PBEsol+U single point (8 atoms, 3×3×3 k-mesh, spin-polarised): 9 s on 4 vCPUs (Intel Xeon).", "PBEsol+U single point (8 atoms, 3×3×3 k-mesh, spin-polarised): 4 s on 16 vCPUs (Intel Xeon).", "PBEsol+U search for the lowest filling of the orbitals (8 atoms, 3×3×3 k-mesh, spin-polarised, light settings): 35 s on 4 vCPUs (Intel Xeon).", "HSE06 single point (8 atoms, 4×4×4 k-mesh, spin-polarised): 81 s on 16 vCPUs (Intel Xeon).", "r²SCAN+U single point with independent-particle optics, 2 runs (8 atoms, 384 k-points, spin-polarised): 33 s (1 k-point for the optics, 16 empty bands) and 4.1 min (30 empty bands, k·p interpolation between the k-points) on 16 vCPUs (Intel Xeon).", "Together these used 1.9 vCPU-hours."]}}